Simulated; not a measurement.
{"formula": "CaZn3O4", "space_group": "Cm", "property": "point defect", "of": {"defect": "Zn vacancy", "site": ["Zn", "2a", 0.2402, 0, 0.8913]}, "method": {"name": "HSE06 supercell at one k-point, with the atoms held where r²SCAN left them after a search in PBEsol, and corrected for its size", "program": "VASP 6.6.1, with our DFT code for the band gap and the permittivities, and pydefect 0.10.1 for the correction", "known_error": "This sort of defect wasn't checked systematically, but donors' levels deeper than 0.1 eV were 0.3 eV from measured ones on average, and anion vacancies' 0.5 eV; it binds localised holes less deeply than our study in r²SCAN, by up to 2 eV in the widest gaps."}, "notes": ["VASP then ran HSE06 on six of the defect's structures and on the perfect cell, with the atoms held. Those are the states that were stable in r²SCAN or might become so, and the hybrid hasn't tested any other charge. The valence-band top is the perfect cell's highest level, moved by r²SCAN's step from its k-point to the true top, and the gap of 3.0 eV is HSE06's by our DFT code.", "Only the nearest neighbours are listed, so longer bonds may be left out.", "The remaining notes are on the crystal's structure and ground state.", "The gap of an oxide of Zn, Cd, In or tetravalent Sn in r²SCAN is often half the real one."], "caution": "Some of these results are doubtful; see the notes after them.", "structure": {"cell": {"a": 12.103, "b": 3.374, "c": 5.784, "beta": 117.89}, "sites": [["Ca", "2a", 0, 0, 0], ["Zn", "2a", 0.2402, 0, 0.8913], ["Zn", "2a", 0.5006, 0, 0.4877], ["Zn", "2a", 0.7557, 0, 0.4133], ["O", "2a", 0.0552, 0, 0.6887], ["O", "2a", 0.3087, 0, 0.2922], ["O", "2a", 0.5742, 0, 0.2545], ["O", "2a", 0.7935, 0, 0.7895]], "relaxed_in": "r²SCAN", "starting_structure": "a calculated one from the Alexandria database"}, "values": {"host_band_gap_eV": 3.02, "stable_charges": [4, 2, 0, -2], "further_charges_may_be_stable": true, "transition_levels": [{"charges": "+4/+2", "above_valence_band_eV": 0.05, "below_conduction_band_eV": 2.97}, {"charges": "+2/0", "above_valence_band_eV": 0.84, "below_conduction_band_eV": 2.18}, {"charges": "0/-2", "above_valence_band_eV": 1.38, "below_conduction_band_eV": 1.64}]}, "ground_state": {"method": "r²SCAN", "program": "our DFT code", "energy_above_hull_meV_per_atom": 100, "magnetic_order": "none"}, "notes_on_the_results": {"notes": ["Charges from +4 to −2 were calculated, in a supercell of 72 atoms whose images lie 10.1 Å apart. There, at one mean-value k-point, away from Γ, VASP relaxed 44 defect structures with PBEsol, and then, with r²SCAN, the best at each charge that the defect held. A relaxation stops, often at its first step in the second functional, once it is predicted to gain under 4 meV more in the first or 8 meV in the second, and that gain is counted. One that runs out of steps may have up to 50 meV left. The size correction (after Kumagai and Oba) uses a static permittivity of 8.8 to 9.5 by axis. Of three sites it is on the one that is lowest at a charge of −2, by 0.38 and 0.60 eV in PBEsol. Its other charges were started only there, and on another site its levels may differ.", "As the Fermi level rises through the gap, the defect's charge goes from +4 to +2, then 0, then −2. (+4/+2) lies 0.05 eV above the valence-band top and 2.97 eV below the conduction-band bottom. It takes more than one electron at once, but there the charge +3 lies 0.02 eV higher, so near that a negative U isn't shown. (+2/0) lies 0.84 eV above the valence-band top and 2.18 eV below the conduction-band bottom. It takes more than one electron at once, and there the charge +1 lies at most 0.84 eV higher (which is what a free hole adds to the charge of 0), so the size of any negative U isn't known. (0/−2) lies 1.38 eV above the valence-band top and 1.64 eV below the conduction-band bottom. It takes more than one electron at once, but there the charge −1 lies 0.04 eV higher, so near that a negative U isn't shown.", "Counting from the valence-band top, the study from r²SCAN's energies, in the same gap, has (+3/+2) at 0.26 eV; (+2/0) at 0.75 eV; (0/−1) unsettled at 0.96 eV; (−1/−2) at 1.66 eV. That study's energy at a charge of −1 isn't plain r²SCAN's, whose self-interaction tends to spread a carrier. The trapped hole's energy is taken from its orbital, as calculated in the same structure without that carrier.", "At a charge of −2, its 4 nearest O (at first 1.98 to 2.07 Å away) move by 0.3 to 0.8 Å outwards. At a charge of 0, one O atom nearby moves 1.3 Å, and then has 1 O at 1.50 Å. At a charge of +2, one O atom nearby moves 2.4 Å, into the empty site, and then has 2 O at 1.45 to 1.52 Å. At a charge of +4, one O atom nearby moves 2.1 Å, into the empty site, and then has 2 O at 1.40 to 1.49 Å, while one other O atom moves 1.7 Å towards the site, and 4 atoms have between them formed 3 O–O bonds of 1.40 to 1.49 Å.", "At a charge of +2, HSE06 leaves a force of 1.4 eV/Å, net of any in the perfect cell, on an atom, so that state might gain up to some tenths of an eV by relaxing. With self-interaction taken out, the study in r²SCAN traps a hole 1.66 eV from the valence-band top, at a charge of −1. Methods can differ by half an eV or more on such a carrier, even on one structure.", "At a charge of 0 or above, the vacancy's holes can bond the anions around it in many ways. So further starting structures brought those anions together, or moved one towards the empty site. The most promising new structures, if any, were also relaxed in r²SCAN, and count where it finds them clearly lower. A still lower one isn't ruled out. That near the valence-band top, and at so high a charge, (+4/+2) may not lie in the gap at all, given the error of the correction for the cell's size.", "In the study in r²SCAN, the last hole at a charge of +4 is bound hardly more deeply, if at all, than one that traps itself in the perfect crystal, which gains 0.20 eV with its self-interaction avoided. So it may belong or pass to the host, and that charge may not be stable. HSE06 often makes so wide a gap too narrow, by a few tenths of an eV or, in the widest, by over 2 eV, so levels may lie further from one edge or both than is given, and one just inside the true gap may be missed.", "The remaining notes are on the crystal's structure and ground state.", "Learned potentials relaxed some other structures of this formula and put them higher, and DFT didn't calculate them, so one may still be lower."]}, "run_times": {"this_property": ["Our DFT code, r²SCAN single point (8 atoms, 96 k-points): 8 s on 4 vCPUs (AMD EPYC).", "Our DFT code, HSE06 single point with band energies (8 atoms, 108 k-points, bands at 1 k-point): 39 s on 16 vCPUs (AMD EPYC).", "Our DFT code, r²SCAN single point with band energies (8 atoms, 225 k-points, bands at 4 k-points): 11 s on 4 vCPUs (AMD EPYC).", "Our DFT code, r²SCAN DFPT Γ-point phonons, permittivity and Born charges with their ground state (8 atoms, 135 k-points, further k-points of its own for the field's response): 37 s on 16 vCPUs (AMD EPYC).", "pydefect, finite-size charge corrections, 53 runs: 1 to 4 s each on 4 vCPUs, summing to 2.0 min.", "Its runs, timed or not, include those on the perfect crystal, and the semilocal search for the defect's structures."]}}